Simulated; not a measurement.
{"formula": "ZrPd4Sb", "space_group": "Cmmm", "property": "optical response and colour of a metal", "method": {"name": "r²SCAN", "program": "dft", "known_error": "In our tests on 21 metals, its reflectance near 633 nm missed the measured one by 4 percentage points in the median, but by 19 to 28 in copper, TiN and AuAl₂, and in an earlier test by 38 in VN."}, "notes": ["The spectrum is that of independent particles, without local fields or spin–orbit coupling. The free electrons' damping isn't calculated, but taken as 0.1 eV. The transitions between bands are smeared by 0.1 eV, and their lifetimes, which would smooth peaks and dips, are left out.", "A reflectance is a flat surface's at normal incidence, and the colour is that of its mirror reflection in daylight. They and ε are means over polarisations. The film is free-standing and has that mean ε, and the sunlight is AM1.5G. The sphere is far smaller than the wavelength, and a value for a range is a mean over photon energy.", "The lowest plasmon is taken as the first energy at which ε₁ rises through zero with an ε₂ under 2, or under 5 if that zero is sharp. The strongest peak of energy loss can lie far higher. Over 8 eV ε₁ often grazes zero, so the plasmon can be many eV wide, and another zero could have counted. Its energy hasn't been tested against measurement."], "structure": {"cell": {"a": 4.823, "b": 8.677, "c": 4.815}, "sites": [["Zr", "2a", 0, 0, 0], ["Pd", "4i", 0, 0.3364, 0], ["Pd", "4j", 0, 0.1642, 0.5], ["Sb", "2c", 0.5, 0, 0.5]], "relaxed_in": "r²SCAN", "starting_structure": "a calculated one from the Alexandria database"}, "values": {"unscreened_plasma_energy_of_free_electrons_eV": 4.43, "least_unscreened_plasma_energy_over_polarisations_eV": 3.93, "polarisation_of_plasmon_and_onset": "along c", "lowest_plasmon_eV": 12.17, "interband_onset_eV": null, "reflectance_percent": {"450 nm": 50, "550 nm": 49, "633 nm": 51, "650 nm": 51}, "permittivity_at_633_nm": {"ε1": 7.0, "ε2": 21}, "interband_ε2": {"0.5 eV": 13, "0.75 eV": 18, "1 eV": 19, "1.25 eV": 15, "1.5 eV": 19, "2 eV": 21, "3 eV": 16, "5 eV": 8.7}, "colour_CIELAB": {"L*": 76, "a*": 1, "b*": 0, "C*": 1}, "sunlight_absorbed_by_an_opaque_piece_percent": 49, "daylight_through_a_10_nm_film_percent": 22, "width_of_hyperbolic_range_eV": 0.0, "absorption_of_a_small_sphere_in_water_um2_per_um3": {"400 to 700 nm": 12, "700 to 1350 nm": 5.2}, "mean_interband_ε2_from_800_to_2500_nm": 17}, "ground_state": {"method": "r²SCAN", "program": "dft", "energy_above_hull_meV_per_atom": 56, "magnetic_order": "none"}, "notes_on_the_results": {"notes": ["The free electrons' plasma energy is 4.43 eV (4.5 along a, 3.9 along b and 4.8 along c). The plasmon is given for light polarised along c, where the crystal conducts best. That polarisation's ε₁ first rises through zero at 1.07 eV, but with an ε₂ of 15 that is too damped to count as a plasmon. The lowest zero that is sharp, or has little loss, is the plasmon at 12.17 eV.", "Up to 8 eV, the mean ε₂ of the transitions between bands has local peaks of 20 at 0.9 eV and 23 at 1.8 eV. For light polarised along c, the ε₂ of the transitions between bands is already over 1 at 0.3 eV, the lowest energy that is looked at, so no onset is given. A clear window, in which it stays under 1 just above the plasmon, is looked for only where the plasmon lies under 5 eV.", "At 633 nm, depending on the polarisation, it reflects 49% along a, 49% along b and 54% along c, a contrast of 5 points.", "The absorption of a small sphere of it in water has no strong, clear peak between 0.5 and 5 eV, but rises to 61 μm² per μm³ by 5 eV. The sphere's plasmon needs ε₁ near −3.5 and a small ε₂.", "From 3.50 eV to 4.25 eV, ε₁ is negative for one polarisation and positive for another, and that is the widest of several such stretches. But to count as hyperbolic it has to be larger in size than ε₂ in both, and no such range is 0.05 eV wide. Within that stretch it comes nearest at 4.00 eV, where ε is 3.7 + 19i along a, 3.8 + 16i along b and −3.3 + 14i along c."]}, "run_times": {"this_property": ["r²SCAN single point with independent-particle optics (6 atoms, 640 k-points, 320-point k-mesh for the optics, 107 bands, k·p interpolation between the k-points): 71 s on 4 vCPUs (Intel Xeon)."]}}